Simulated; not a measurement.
{"formula": "Ca3SiO", "space_group": "Imma", "property": "elastic stiffness", "method": {"name": "r²SCAN, from the stresses under small strains with the atoms relaxed, at 0 K", "program": "dft", "known_error": "In our tests of r²SCAN on semiconductors and insulators without moments, the bulk modulus was typically 6% from the measured one (167 crystals), and the shear modulus 4%, mostly too high (57)."}, "notes": ["The remaining notes are on the crystal's structure and ground state.", "A measured crystal that otherwise matches it is reported with a distortion to a lower symmetry, which the calculated one lacks."], "caution": "Some of these results are doubtful; see the notes after them.", "structure": {"cell": {"a": 6.637, "b": 9.388, "c": 6.66}, "sites": [["Ca", "4e", 0, 0.25, 0.0368], ["Ca", "8g", 0.25, 0.5185, 0.25], ["Si", "4e", 0, 0.25, 0.5011], ["O", "4a", 0, 0, 0]], "relaxed_in": "r²SCAN", "starting_structure": "a calculated one from the Materials Project"}, "values": {"bulk_modulus_GPa": null, "shear_modulus_GPa": null, "young_modulus_GPa": null, "poisson_ratio": null, "elastically_stable": null, "elastic_constants_GPa": null, "density_g_per_cm3": 2.63}, "ground_state": {"method": "r²SCAN", "program": "dft", "energy_above_hull_meV_per_atom": 0, "magnetic_order": "none"}, "notes_on_the_results": {"notes": ["A strain of about 1% moves atoms by up to 0.20 Å, too far for the stresses to be taken as linear in it, so there are no reliable elastic constants. The crystal is very soft along that motion, or unstable. Atoms of the site Ca2, counting that element's sites in the structure's order, move furthest, one of them roughly along [10−1], under the strain ε₃ = −1%, ε₆ = +1.5% (x along a and y in the plane of a and b).", "A linear fit to the stresses all the same gives, in GPa, C₁₁ = 139, C₁₂ = 28.3, C₁₃ = 30.3, C₂₂ = 136, C₂₃ = 33.0, C₃₃ = 126, C₄₄ = 52.1, C₅₅ = 43.1, C₆₆ = 40.6 (atoms relaxed under strains of about 1%, x along a and y in the plane of a and b). Hill's mean of those gives a bulk modulus of 64.8 GPa and a shear modulus of 47.4 GPa. These numbers may be far off, and don't count as results.", "The remaining notes are on the crystal's structure and ground state.", "In r²SCAN, a gap as narrow as this crystal's is often half the real one, or less."]}, "run_times": {"this_property": ["r²SCAN relaxation in a fixed cell for the elastic constants, 6 runs (10 atoms, 9×9×9 k-mesh): from 36 s (5 steps) to 90 s (11 steps) on 16 vCPUs (AMD EPYC), summing to 6.4 min."]}}